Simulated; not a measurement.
{"material": "amorphous Si₂N₂O", "defect": "La in place of Si", "method": "These results are calculated by density functional theory, in the hybrid HSE06 unless a key names another functional. The film is modelled by 6 periodic cells, with no surface, which were chosen from 32 for a low energy, a wide gap and few dangling bonds. First the learned potential PET-MAD-S 1.6 quenched 1 from the melt at about 60 K/ps, with springs to keep hot anions from pairing; learned NEP potentials quenched 5 from the melt at about 4 K/ps and a chosen density, with springs against gas molecules, and the learned PET-MAD-S 1.6 annealed those. r²SCAN then aged each by keeping whichever of over 100 local disturbances lowered it, and r²SCAN+rVV10 relaxed it to zero stress. Plain r²SCAN then relaxed its atoms once more. Each site is a random Si atom of a cell. The film only relaxes about the defect, and isn't melted or annealed with it, so an impurity that was there during growth may be bonded otherwise. Our plane-wave PAW DFT code relaxed each charge at fixed volume and spin, first in r²SCAN (500 eV) from distorted starts and from the neighbouring charges' structures, and then in HSE06 (450 eV) from the best of those, at the k-point (¼, ¼, ¼), with Γ too for the band edges. Spin–orbit coupling and zero-point motion are left out. Charged cells have Kumagai and Oba's correction, and vertical levels that of Gake et al., both in our own code, with the film's dielectric constants from perturbation theory in r²SCAN, at Γ in one to three of its cells.", "known_error": "In our tests, mostly on vacancies, H and main-group guests in oxides and nitrides, a site's thermodynamic level in HSE06 moved by 0.05 eV in VASP at the same structures (root mean square), by 0.2 in a cell four times as large, and by 0.2 with 60% more starts, which moved a mean of six sites by 0.1. Most hardly moved, and a few by 1 eV or more. Those starts moved HSE06's vertical levels by 0.4 eV, and formation energies in both HSE06 and r²SCAN by 0.2, apart from two sites in Si₃N₄. Where we compared them, HSE06's gaps of such cells lay from about 1.5 eV under measured ones (SiO₂ and AlN) to about 1 over (Nb₂O₅), so whether a level near an edge is in a real film's gap isn't settled.", "check_against_measurements": "We found no measured level of an identified defect in an amorphous nitride. In HSE06, eleven vertical levels in amorphous oxides were 0.9 eV from measured absorption, photoemission and detrapping energies (root mean square), which misses our bar of 0.6, though an absorption also has the attraction that these leave out. The error in a change was 1.2 eV, against 2.1 for predicting none. HSE06's thermodynamic levels in two silicate glasses failed against redox potentials in melts: under 80% of pairs were in order, and changes were worse than predicting none. A melt compensates each charge and these cells don't, and the errors follow the defect's charge, by about 1 eV for each unit.", "definitions": "A level is the Fermi level at which two relaxed charges are equal in energy, whatever barrier lies between them. A vertical level keeps the atoms of its first charge, and has no attraction between electron and hole. Each method's edges are its own highest filled and lowest empty levels of the same cell with nothing added. They can be tail states, and they and the film's own traps can lie on the miscoordinated atoms that a fast quench leaves. U is the level at which a charge gains an electron less that at which it loses one. It is given only at sites where every carrier is on or beside the defect, and the spin on the La changes in both steps with no bond between anions made or broken, so its mean needn't be the difference of the mean levels. A carrier counts as spread if under about half of it lies in a sphere of 15 atoms' volume. So small a cell can't hold a shallow, hydrogen-like state. A state with no unpaired electron is spin-restricted. Each method has its own state of each charge, which is the lowest that it found, except that one with a spread carrier has to be 0.7 eV lower to count, and one with a carrier trapped elsewhere 0.5 eV. Charges that weren't tried can be lower, as the film itself can trap further carriers. A bond is any contact within 0.45 Å of the covalent radii's sum that no third atom bridges at over 80°. Formation energies have the Fermi level at the method's own valence edge, and exchange atoms with double hcp La and Si. They leave out what the glass itself gained, where undoing the defect shows a gain. If the La held all the change, its formal valence would be the charge plus 4. An atom's spin or share is that in its Voronoi cell.", "charges_tried": ["0", "−1"], "site": "6 of 6", "place_angstrom": [1.33, 10.3, 9.33], "bonds_of_the_Si_that_was_there_in_r2scan": "N at 1.70, N at 1.80, N at 1.81, N at 1.82 Å", "the_host_cells_atoms_by_number_of_bonds_in_r2scan": {"N": {"3": 44}, "O": {"2": 20, "3": 2}, "Si": {"4": 42, "5": 2}}, "structure_before_relaxing_made_from_the_r2scan_host": {"lattice_angstrom": [[10.602, 0.083, -0.054], [0.084, 11.062, -0.032], [-0.054, -0.032, 10.816]], "positions_angstrom": {"N1": [1.18, 4.73, 6.43], "N2": [1.58, 5.72, 3.87], "N3": [7.95, 3.45, 2.6], "N4": [6.39, 2.63, 0.89], "N5": [0.71, 10.54, 4.69], "N6": [7.68, 6.04, 6.36], "N7": [5.09, 1.87, 3.32], "N8": [0.5, 0.35, 10.41], "N9": [1.75, 10.67, 7.6], "N10": [3.73, 3.99, 5.15], "N11": [10.57, 3.55, 3.62], "N12": [10.17, 7.51, 6.52], "N13": [0.47, 1.92, 6.33], "N14": [1.13, 6.64, 10.46], "N15": [5.77, 1.3, 9.47], "N16": [9.42, 2.08, 1.14], "N17": [5.32, 9.5, 9.59], "N18": [10.58, 5.58, 1.64], "N19": [3.13, 9.51, 5.32], "N20": [6.38, 7.42, 2.72], "N21": [7.07, 0.59, 7.64], "N22": [2.62, 10.17, 10.61], "N23": [6.09, 7.38, 8.45], "N24": [8.04, 8.15, 4.47], "N25": [5.72, 9.97, 3.44], "N26": [0.22, 8.9, 9.09], "N27": [7.38, 8.5, 0.16], "N28": [8.34, 10.9, 10.56], "N29": [8.08, 9.09, 7.98], "N30": [3.73, 8.57, 7.42], "N31": [8.54, 4.3, 10.58], "N32": [3.04, 10.73, 2.77], "N33": [9.77, 10.49, 6.89], "N34": [2.86, 6.34, 1.61], "N35": [1.71, 4.02, 0.22], "N36": [4.87, 0.29, 1.04], "N37": [4.46, 8.61, 1.33], "N38": [9.27, 6.07, 4.09], "N39": [8.59, 10.11, 2.65], "N40": [3.58, 7.42, 9.87], "N41": [3.68, 2.65, 10.72], "N42": [8.71, 1.93, 9.42], "N43": [9.44, 1.37, 3.97], "N44": [8.12, 6.32, 1.61], "O45": [0.46, 10.69, 2.09], "O46": [4.87, 2.58, 7.28], "O47": [5.35, 7.4, 5.78], "O48": [2.03, 2.79, 8.4], "O49": [5.41, 4.29, 3.02], "O50": [7.57, 10.56, 5.29], "O51": [3.0, 5.02, 9.05], "O52": [4.33, 0.14, 7.2], "O53": [5.16, 5.25, 7.16], "O54": [7.67, 3.92, 7.96], "O55": [6.46, 3.69, 5.6], "O56": [5.51, 6.3, 0.45], "O57": [1.63, 7.01, 8.02], "O58": [2.65, 6.65, 5.86], "O59": [9.03, 3.58, 5.77], "O60": [1.61, 8.43, 3.27], "O61": [1.81, 1.58, 1.53], "O62": [2.93, 3.52, 2.62], "O63": [3.9, 7.56, 3.81], "O64": [10.26, 3.92, 8.35], "O65": [10.0, 8.79, 0.72], "O66": [9.3, 6.73, 10.06], "Si67": [0.99, 6.46, 6.71], "Si68": [0.83, 3.27, 7.41], "Si69": [1.46, 5.56, 0.87], "Si70": [4.6, 0.22, 2.77], "Si71": [0.49, 0.11, 6.39], "Si72": [4.19, 3.35, 3.59], "Si73": [10.58, 5.25, 3.33], "Si74": [7.97, 6.9, 3.22], "Si75": [5.02, 3.87, 6.34], "Si76": [5.09, 8.48, 2.91], "Si77": [4.08, 7.1, 0.64], "Si78": [2.56, 2.9, 1.18], "Si79": [10.09, 2.6, 5.0], "Si80": [8.82, 3.58, 9.04], "Si81": [7.42, 0.81, 9.34], "Si82": [8.55, 9.61, 0.88], "Si83": [2.66, 3.58, 9.68], "Si84": [7.76, 4.31, 6.38], "Si85": [2.15, 9.88, 3.95], "Si86": [10.47, 7.86, 10.28], "Si87": [4.6, 8.18, 8.77], "Si88": [8.03, 3.11, 0.84], "Si89": [3.24, 10.12, 6.94], "Si90": [9.8, 8.94, 7.67], "Si91": [5.43, 1.14, 7.81], "Si92": [4.38, 9.95, 0.17], "Si93": [2.38, 5.04, 5.22], "Si94": [8.05, 10.49, 6.83], "Si95": [1.72, 11.09, 1.07], "Si96": [9.41, 2.57, 2.75], "Si97": [3.81, 7.97, 5.78], "Si98": [6.9, 8.67, 9.28], "Si99": [6.31, 2.99, 2.57], "Si100": [2.34, 6.48, 9.31], "Si101": [8.84, 7.02, 5.48], "Si102": [10.1, 10.91, 3.35], "Si103": [6.14, 6.57, 6.96], "Si104": [2.43, 7.05, 3.11], "Si105": [5.16, 1.74, 0.12], "Si106": [7.42, 9.69, 3.92], "Si107": [9.22, 5.72, 0.52], "Si108": [6.75, 7.16, 1.07], "Si109": [9.57, 1.02, 10.62], "La110": [1.33, 10.3, 9.33]}}, "gap_in_hse06_ev": 4.62, "gap_in_r2scan_ev": 3.67, "levels": [{"charges": "0/−1", "above_valence_edge_in_hse06_ev": 1.52, "below_conduction_edge_in_hse06_ev": 3.1, "above_valence_edge_in_r2scan_ev": 0.87, "notes_on_hse06": ["Here the spin changes on the atoms beside the La, and hardly on the La itself."]}], "vertical_levels": [{"from_charge": "0", "to_charge": "−1", "above_valence_edge_in_hse06_ev": 3.25, "below_conduction_edge_in_hse06_ev": 1.37}], "states_in_hse06": [{"charge": "0", "unpaired_electrons": 1, "carriers": "on or beside the defect", "lowest_of_the_charges_tried_at_fermi_levels": "below 1.52 eV", "formation_energy_in_r2scan_ev": 0.89, "bonds_of_the_added_La": "N at 2.26, N at 2.29, N at 2.31, N at 2.35, N at 2.95, N at 3.12 Å", "atoms_with_most_spin": [{"atom": "N8", "spin": 0.86, "from_the_added_atom_angstrom": 2.3, "bonds": "Si at 1.66, La at 2.31 Å"}], "other_minima": [{"uncorrected_energy_over_this_in_hse06_ev": -0.33, "unpaired_electrons": 1, "carriers": "some trapped elsewhere in the film"}], "unpaired_electrons_tried_in_either_method": [1], "starts": {"HSE06": 4, "r²SCAN": 9}, "largest_force_ev_per_angstrom": 0.011, "relaxed_positions_of_atoms_that_moved_over_0.15_angstrom": {"N8": [0.45, 0.78, 9.94], "N9": [2.07, 10.99, 7.01], "N19": [3.33, 9.39, 5.15], "N21": [7.22, 0.74, 7.64], "N22": [2.8, 10.33, 11.08], "N26": [-0.13, 8.65, 9.05], "N29": [7.96, 9.15, 7.85], "N32": [3.13, 10.9, 2.98], "N36": [5.08, 0.31, 1.16], "N40": [3.47, 7.55, 9.88], "N42": [8.45, 2.06, 9.68], "O52": [4.71, 0.07, 6.92], "O61": [1.69, 1.59, 1.43], "O63": [3.96, 7.4, 3.78], "O66": [9.18, 6.59, 10.1], "Si70": [4.77, 0.27, 2.88], "Si71": [0.56, 0.15, 6.23], "Si86": [10.32, 7.72, 10.26], "Si88": [8.06, 2.97, 0.73], "Si89": [3.47, 10.24, 6.63], "Si90": [9.67, 8.87, 7.6], "Si92": [4.5, 9.99, 0.35], "Si95": [2.1, 11.09, 1.57], "La110": [1.71, 10.01, 9.12]}}, {"charge": "−1", "unpaired_electrons": 0, "lowest_of_the_charges_tried_at_fermi_levels": "above 1.52 eV", "formation_energy_in_r2scan_ev": 1.77, "correction_included_in_hse06_ev": 0.0, "bonds_of_the_added_La": "N at 2.29, N at 2.30, N at 2.32, N at 2.34, N at 2.87, N at 3.07, O at 3.11 Å", "unpaired_electrons_tried_in_either_method": [0], "starts": {"HSE06": 1, "r²SCAN": 8}, "largest_force_ev_per_angstrom": 0.041, "relaxed_positions_of_atoms_that_moved_over_0.15_angstrom": {"N7": [5.23, 1.95, 3.41], "N9": [2.05, 11.01, 7.02], "N19": [3.25, 9.36, 5.18], "N21": [7.19, 0.72, 7.62], "N22": [2.79, 10.36, 11.04], "N26": [-0.17, 8.61, 9.04], "N29": [7.94, 9.14, 7.85], "N32": [3.24, 10.97, 3.11], "N36": [5.12, 0.33, 1.18], "N40": [3.45, 7.55, 9.88], "O52": [4.68, 0.08, 6.96], "O60": [1.73, 8.49, 3.16], "O61": [1.76, 1.64, 1.68], "O63": [3.95, 7.41, 3.77], "O66": [9.15, 6.56, 10.1], "Si70": [4.75, 0.29, 2.92], "Si71": [0.56, 0.14, 6.2], "Si86": [10.29, 7.7, 10.26], "Si89": [3.45, 10.24, 6.61], "Si90": [9.65, 8.85, 7.59], "Si92": [4.47, 10.04, 0.39], "Si95": [1.6, 11.26, 0.94], "La110": [1.71, 9.94, 9.07]}}]}